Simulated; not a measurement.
{"formula": "Sc3IrZn", "space_group": "Cmcm", "property": "electric field gradients and quadrupole couplings", "method": {"name": "r²SCAN", "program": "dft", "known_error": "These runs use's own PAW data, which differ from the ground state's."}, "notes": ["The gradients are for atoms at rest. Vzz is the tensor's principal value of largest size. A coupling is the size of eQVzz/h, for the isotope's tabulated quadrupole moment Q (Stone, IAEA, INDC(NDS)-0833, 2021). A site's number counts its element's sites in the structure's order.", "Spin–orbit coupling is left out, which can move the gradients at and beside Ir. In our tests it moved some heavy elements' by next to nothing, and Bi's in Bi₂Se₃ by over half."], "caution": "Some of these results are doubtful; see the notes after them.", "values": {"sites": {"Sc1": {"Vzz_1e21_V_per_m2": -1.62, "asymmetry": 0.79, "isotope": "45Sc", "quadrupole_coupling_size_MHz": 8.63, "highest_NQR_line_MHz": 1.73}, "Sc2": {"Vzz_1e21_V_per_m2": 0.21, "asymmetry": 0.38, "isotope": "45Sc", "quadrupole_coupling_size_MHz": 1.11, "highest_NQR_line_MHz": 0.233}, "Sc3": {"Vzz_1e21_V_per_m2": 2.0, "asymmetry": 0.46, "isotope": "45Sc", "quadrupole_coupling_size_MHz": 10.6, "highest_NQR_line_MHz": 2.23}, "Ir": {"Vzz_1e21_V_per_m2": 2.23, "asymmetry": 0.71, "Vzz_axis": "along b", "isotope": "191Ir", "quadrupole_coupling_size_MHz": 44.0, "highest_NQR_line_MHz": 23.7}, "Zn": {"Vzz_1e21_V_per_m2": -0.14, "asymmetry": 0.41, "isotope": "67Zn", "quadrupole_coupling_size_MHz": 0.425, "highest_NQR_line_MHz": 0.124}}}, "structure": {"cell": {"a": 4.616, "b": 17.946, "c": 4.627}, "sites": [["Sc", "4c", 0, 0.071, 0.25], ["Sc", "4c", 0, 0.2497, 0.25], ["Sc", "4c", 0, 0.4275, 0.25], ["Ir", "4c", 0, 0.8425, 0.25], ["Zn", "4c", 0, 0.6599, 0.25]], "relaxed_in": "r²SCAN", "starting_structure": "a calculated one from the Alexandria database"}, "ground_state": {"method": "r²SCAN", "program": "dft", "energy_above_hull_meV_per_atom": 73, "magnetic_order": "none"}, "notes_on_the_results": {"notes": ["At Ir, a coarser mesh of k-points changes the gradient by 8%.", "By Löwdin's projections in the DFT code, Ir's d orbitals hold 8.15 electrons, and dxy + dx²−y² − (dxz + dyz)/2 − dz² is +0.01, with z along the axis of Vzz. These counts move charge from anions to cations, so they compare only between sites with like neighbours, and to about 0.03 electron. A positive imbalance makes Vzz more positive, but uneven p orbitals, which aren't counted, often outweigh it.", "The gradient at Ir is less sure than the known error says.", "At Sc1, Sc2, Sc3 and Zn, a coarser mesh of k-points may change the gradient by up to a quarter, or by 0.04 × 10²¹ V/m² where it is small."]}, "run_times": {"this_property": ["r²SCAN single point with electric field gradients (10 atoms, 2,160 k-points): 4.6 min on 4 vCPUs (Intel Xeon).", "r²SCAN single point with electric field gradients on a coarser k-mesh as a check (10 atoms, 1,080 k-points): 1.7 min on 4 vCPUs (Intel Xeon).", "r²SCAN single point (10 atoms, 540 k-points): 64 s on 4 vCPUs (Intel Xeon).", "Together these used 29 vCPU-minutes."]}}